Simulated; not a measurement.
{"material": "amorphous C₈₉H₁₁ at 2.505 g/cm³", "family": "covalent amorphous films", "design": {"base": "C", "second": "H", "second_percent": 11, "third": null, "third_percent": 0, "fourth": null, "fourth_percent": 0, "packing": 77}, "nominal_atomic_percent": {"C": 89.0, "H": 11.0}, "method": "One cell of this glass, which learned potentials quenched from the melt and DFT then relaxed. One cell's values scatter about the glass's. Springs hindered gas molecules from forming while it was hot, and where there is Si they also hinder any O from bonding to C or H. The density is an input. So fast a quench leaves far more dangling bonds than a real film has, and the composition may really crystallise or unmix. VASP then calculated the cells in r²SCAN+rVV10 at one k-point, without spin. A cell counts as relaxed if no force is over 0.15 eV/Å. A learned potential proposes how the ions follow a strain or a field, and directions in which it slides are pinned. That can leave one cell's modulus a fifth too high. The moduli are Voigt's averages, an upper bound. Neighbours are counted within 0.4 Å of the sum of their covalent radii but not across four-membered rings, and their means are over the atoms other than hydrogen. The mean bond length averages each kind of bond's median, and leaves out bonds to hydrogen. The formation energy is from the elements' crystals and molecules, whose runs had their own cutoff and k-meshes, with no correction. The electrons' responses are plain r²SCAN's. The spectrum is of independent electrons on a finer mesh, with the empty bands raised by HSE06's shift. The index is at 633 nm, from ε∞ in a finite field, with that spectrum's dispersion. A defect's absorption can pull a cell's index below √ε∞.", "check_against_measurements": {"summary": "Against measurements on deposited films, at their measured densities, this method's mean error, and its root-mean-square error in a change, were: Young's modulus 15% high and 31% (9 cases, and 4 with no value); index 31% high and 76% (10 cases, and 7 with no value); dielectric constant κ 4% low and 23% (13 cases, and 1 with no value). Over amorphous materials of all sorts, they were 1% high and 2% for 50 bond lengths, and 1% high and 13% for 53 coordination numbers. The index did no better than predicting no change. No formation energy or thermal conductivity was compared.", "properties": {"Young's modulus": {"bar": "missed, with an error in a change of 31%, against a bar of 22% and 143% for predicting no change", "least_change_taken_as_resolved": "37%"}, "dielectric constant κ": {"bar": "missed, with an error in a change of 23%, against a bar of 15% and 40% for predicting no change", "least_change_taken_as_resolved": "27%"}, "mean bond length": {"bar": "missed, with an error in a change of 2.7% among films, against a bar of 2% and 22% for predicting no change", "least_change_taken_as_resolved": "4%"}, "mean coordination number": {"bar": "missed, with an error in a change of 13% (15% among films), against a bar of 10% and 69% for predicting no change", "least_change_taken_as_resolved": "17%"}}, "failed": {"refractive index": "an error in a change of 76%, against a bar of 3.5% and 18% for predicting no change"}}, "atoms_in_the_cell": {"C": 97, "H": 12}, "density_g_per_cm3": 2.505, "youngs_modulus_gpa": 359.448, "mean_coordination": 3.196, "mean_bond_length_angstrom": 1.447, "formation_energy_ev_per_atom": 0.486, "pressure_gpa": 6.268, "bulk_modulus_gpa": 236.939, "shear_modulus_gpa": 144.107, "failures": [], "structure_from_the_learned_potential": {"cubic_cell_side_angstrom": 9.206, "positions_angstrom": {"C": [[5.877, 0.464, 1.703], [0.998, 6.762, 3.693], [5.082, 5.123, 5.528], [4.567, 3.901, 2.213], [3.325, 1.509, 7.081], [5.435, 1.28, 8.461], [2.8, 4.949, 6.9], [7.748, 5.084, 5.579], [8.46, 8.898, 6.412], [2.167, 4.622, 5.717], [9.032, 4.636, 7.725], [4.004, 7.305, 5.047], [2.555, 7.97, 8.522], [3.684, 1.135, 1.123], [6.989, 7.219, 8.309], [0.388, 3.102, 3.4], [0.209, 7.572, 8.287], [6.091, 6.929, 0.116], [3.464, 8.022, 3.801], [2.198, 5.041, 8.184], [3.336, 4.484, 2.327], [6.343, 5.945, 2.509], [6.473, 4.837, 6.088], [0.304, 8.11, 6.977], [2.57, 4.899, 1.281], [1.297, 5.337, 1.708], [0.835, 5.202, 8.57], [7.079, 8.591, 6.327], [0.808, 4.674, 5.447], [5.212, 3.408, 3.443], [4.397, 4.306, 9.065], [3.077, 4.787, 0.017], [5.175, 6.452, 3.171], [2.381, 1.74, 8.142], [1.3, 2.113, 3.804], [2.666, 7.885, 7.117], [9.001, 8.923, 2.91], [5.159, 0.852, 5.808], [1.432, 1.296, 1.19], [1.215, 8.974, 3.131], [4.979, 0.96, 0.594], [7.991, 1.222, 8.82], [2.956, 1.471, 5.679], [6.846, 6.331, 1.23], [4.794, 6.267, 4.616], [7.527, 1.447, 5.228], [3.589, 7.558, 0.125], [7.129, 5.007, 3.224], [2.591, 1.506, 0.321], [0.845, 9.137, 0.793], [3.89, 7.624, 6.478], [7.894, 0.818, 1.001], [8.69, 0.982, 5.974], [6.959, 1.486, 1.845], [2.633, 4.741, 3.483], [4.063, 0.324, 3.608], [6.234, 4.135, 7.3], [4.982, 7.549, 7.351], [5.123, 3.876, 0.954], [4.693, 1.235, 7.201], [1.846, 1.093, 2.693], [0.702, 1.723, 6.317], [3.311, 0.948, 2.495], [0.483, 2.485, 0.954], [8.237, 6.239, 0.746], [8.268, 7.028, 8.785], [9.127, 2.278, 8.729], [6.577, 8.577, 4.019], [1.025, 1.887, 7.694], [1.25, 8.216, 9.087], [8.932, 4.882, 6.308], [8.782, 6.876, 3.893], [8.85, 2.871, 2.147], [0.343, 5.533, 0.753], [6.498, 0.315, 5.331], [7.422, 2.667, 2.36], [8.083, 8.127, 3.658], [1.316, 5.362, 3.222], [4.506, 3.879, 4.767], [3.065, 4.306, 4.648], [0.311, 4.51, 4.042], [8.405, 3.475, 8.147], [6.761, 1.855, 8.321], [6.402, 7.722, 7.131], [7.082, 3.131, 7.864], [6.727, 3.596, 3.362], [4.958, 4.429, 7.779], [4.812, 7.29, 8.764], [1.912, 7.872, 3.536], [5.372, 8.936, 2.963], [1.682, 1.828, 5.228], [1.517, 8.178, 6.389], [8.201, 5.412, 4.12], [4.208, 5.009, 6.788], [4.558, 7.639, 2.823], [8.799, 0.006, 1.531], [4.101, 0.984, 4.951]], "H": [[1.201, 3.297, 0.877], [1.585, 8.557, 5.396], [3.457, 7.5, 1.197], [7.803, 1.605, 4.189], [7.156, 2.373, 5.656], [8.247, 0.353, 8.233], [5.068, 2.325, 3.454], [7.137, 3.304, 4.312], [6.141, 3.583, 0.792], [6.393, 8.828, 1.212], [4.612, 3.067, 5.473], [6.216, 7.657, 4.443]]}}, "structure_relaxed_by_dft": {"cubic_cell_side_angstrom": 9.206, "positions_angstrom": {"C": [[5.885, 0.436, 1.702], [1.008, 6.743, 3.717], [5.073, 5.114, 5.527], [4.567, 3.867, 2.233], [3.325, 1.525, 7.062], [5.445, 1.285, 8.441], [2.803, 4.94, 6.923], [7.733, 5.116, 5.563], [8.476, 8.912, 6.412], [2.161, 4.644, 5.738], [9.016, 4.672, 7.727], [3.999, 7.298, 5.036], [2.567, 8.011, 8.507], [3.699, 1.152, 1.115], [6.992, 7.19, 8.288], [0.36, 3.096, 3.414], [0.242, 7.54, 8.284], [6.08, 6.893, 0.092], [3.457, 8.003, 3.796], [2.202, 5.05, 8.205], [3.312, 4.417, 2.346], [6.342, 5.931, 2.491], [6.461, 4.837, 6.068], [0.321, 8.105, 6.957], [2.549, 4.853, 1.301], [1.277, 5.314, 1.729], [0.835, 5.289, 8.567], [7.096, 8.593, 6.318], [0.8, 4.692, 5.478], [5.202, 3.387, 3.483], [4.408, 4.297, 9.086], [3.076, 4.768, 0.038], [5.18, 6.412, 3.163], [2.396, 1.767, 8.126], [1.288, 2.108, 3.787], [2.687, 7.919, 7.101], [8.999, 8.915, 2.899], [5.171, 0.857, 5.805], [1.428, 1.305, 1.178], [1.211, 8.958, 3.123], [4.998, 0.959, 0.585], [7.995, 1.24, 8.814], [2.962, 1.477, 5.664], [6.822, 6.332, 1.218], [4.798, 6.262, 4.612], [7.533, 1.447, 5.222], [3.579, 7.555, 0.108], [7.188, 4.972, 3.17], [2.613, 1.534, 0.317], [0.83, 9.167, 0.773], [3.892, 7.627, 6.461], [7.9, 0.868, 0.999], [8.698, 1.01, 5.986], [6.948, 1.477, 1.867], [2.613, 4.678, 3.502], [4.072, 0.32, 3.599], [6.251, 4.158, 7.288], [4.991, 7.534, 7.331], [5.132, 3.861, 0.977], [4.71, 1.247, 7.188], [1.836, 1.088, 2.684], [0.707, 1.776, 6.308], [3.314, 0.945, 2.492], [0.482, 2.496, 0.95], [8.231, 6.245, 0.752], [8.265, 7.032, 8.785], [9.138, 2.292, 8.726], [6.577, 8.563, 4.007], [1.042, 1.919, 7.69], [1.245, 8.234, 9.082], [8.909, 4.924, 6.317], [8.802, 6.867, 3.91], [8.82, 2.922, 2.153], [0.344, 5.566, 0.766], [6.511, 0.318, 5.325], [7.387, 2.652, 2.401], [8.096, 8.114, 3.644], [1.306, 5.335, 3.243], [4.506, 3.867, 4.796], [3.047, 4.272, 4.682], [0.3, 4.503, 4.073], [8.421, 3.487, 8.136], [6.778, 1.856, 8.279], [6.412, 7.7, 7.104], [7.099, 3.129, 7.818], [6.713, 3.569, 3.397], [4.976, 4.447, 7.806], [4.807, 7.282, 8.743], [1.913, 7.863, 3.559], [5.364, 8.923, 2.954], [1.678, 1.857, 5.215], [1.529, 8.211, 6.372], [8.202, 5.429, 4.121], [4.211, 4.995, 6.805], [4.554, 7.615, 2.784], [8.789, 0.053, 1.523], [4.102, 0.974, 4.943]], "H": [[1.193, 3.311, 0.874], [1.589, 8.619, 5.39], [3.435, 7.445, 1.176], [7.824, 1.596, 4.182], [7.133, 2.369, 5.633], [8.264, 0.36, 8.254], [5.057, 2.303, 3.516], [7.108, 3.31, 4.363], [6.158, 3.581, 0.823], [6.41, 8.798, 1.248], [4.638, 3.068, 5.517], [6.226, 7.652, 4.456]]}}, "run_times": ["melt and quenches on learned NEPs in LAMMPS, and an anneal on PET-MAD-S 1.6, 6 runs (108 to 109 atoms): 3,562 to 6,344 s each on 4 vCPUs (AMD EPYC, Intel Xeon).", "r²SCAN+rVV10 relaxation in VASP, 3 runs (109 atoms): 198 to 298 s each on 16 vCPUs (AMD EPYC, Intel Xeon).", "a step, with no result: 25 s on 16 vCPUs (Intel Xeon).", "r²SCAN+rVV10 elastic constants in VASP, 3 runs (109 atoms): 466 to 842 s each on 16 vCPUs (AMD EPYC, Intel Xeon).", "HSE06 levels in VASP (109 atoms): 290 s on 16 vCPUs (Intel Xeon).", "r²SCAN optical spectrum in VASP (109 atoms): 267 s on 16 vCPUs (AMD EPYC)."]}